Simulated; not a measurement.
{"material": "amorphous SiO₂/largely crystalline HfO₂ with an oxide layer of 75% Ti and 25% Bi", "family": "dipole layers between amorphous silica and largely crystalline hafnia", "design": {"dopant": "Ti", "codopant": "Bi", "share": 25}, "added_cations_1e14_per_cm2": {"Bi": 1.81, "Ti": 5.44}, "method": "Learned potentials made this structure. NEP89 quenched the two films, and PET-MAD relaxed them, and then, with every mass set to 25 u, melted the middle of the stack at 5000 K, held it at 3200 K for 4.5 ps, cooled it to 1400 K in 9 ps and then to 100 K, and relaxed it. r²SCAN at 500 eV (PAW, Γ point, dipole correction) then relaxed it for up to 12 steps, towards 0.12 eV/Å. Atoms tagged 0 stayed where the potentials put them, and those tagged 2 moved as one body. The undoped stacks' and crystalline oxides' values were calculated beforehand in the DFT code, with the same PAW files. A threshold shift is the vacuum step of a blank, which is the same stack with a layer of HfO₂, less this stack's.", "check_against_measurements": "This method missed its check: for six elements, differences between mean shifts were 0.32 V off, where 0.25 was allowed and predicting no change gives 0.44. That supports a large change's direction, and not its size. The other quantities are unchecked. No measured shift was compared for Bi. Measured with Ti alone, in other stacks: about +0.25 V for 1 nm of its oxide (Maeng et al., Applied Physics Letters 96, 082905, 2010).", "limits": "There is no silicon channel, gate metal or fixed charge, and the layer was put at the interface by hand. The potentials have no explicit long-range electrostatics. PET-MAD's energies favour large dipoles more than r²SCAN's do, so it probably exaggerates differences between layers. The slab's free faces can set its gap. The melt's height is fixed by an assumed volume for each oxide, which the added thickness mostly repeats.", "note": "This is one small glass. Its step scatters from glass to glass by 0.6 to 1.2 V, depending on the layer, so only the mean of many is a prediction. A state's shares are as the DFT code divides it among the atoms, and another division would give other shares.", "zero_of_the_shifts": "The blank only adds HfO₂ to HfO₂, which should shift nothing, yet its vacuum step lies 0.26 ± 0.05 V from that of the stack with no layer, for an unknown cause. So the zero of these shifts is unsure by about that much, and those from the blank were mostly more negative than the measured ones.", "threshold_shift_of_all_cells_V": {"mean": -0.28, "standard_error": 0.057, "cells": 126, "mean_from_the_stack_with_no_layer": -0.018}, "r2SCAN": {"vacuum_step_hafnia_less_silica_eV": -0.649, "slab_gap_eV": 3.377, "highest_filled_state_shares": {"Si": 0.0, "O": 0.94, "Hf": 0.03, "Ti": 0.02, "Bi": 0.01}, "lowest_empty_state_shares": {"Si": 0.0, "O": 0.19, "Hf": 0.01, "Ti": 0.77, "Bi": 0.02}, "threshold_shift_V": -0.756, "largest_force_left_eV_per_angstrom": 0.108, "dopants": {"Bi": {"effective_coordination_number": 2.99, "oxygen_bond_angstrom": 2.102, "share_of_its_oxygens_on_Si": 0.43, "share_of_its_oxygens_on_Hf": 0.43}, "Ti": {"effective_coordination_number": 4.48, "oxygen_bond_angstrom": 1.87, "share_of_its_oxygens_on_Si": 0.28, "share_of_its_oxygens_on_Hf": 0.6}}, "Si_O_Si_bridges": 43, "oxygens_on_one_Si": 10, "O_O_bonds": 0}, "structure_from_the_learned_potentials": {"cell_angstrom": [10.5, 10.5, 29.0], "elements": "Si O Si O O Si Si O Si O O O O Si O Si O O O O Si O Si O O Si Si Si O O O O Si O O Si O O O Si O O O Si O Si O O O O O O O Si Si O O O O O O O Si Si Si O Si O O Si O O O Hf O O O Hf Hf O Hf O O O O O O O O O O Hf O O O Hf O O O Hf O O O O O Hf O O O Hf O Hf O Hf Hf O Hf O O O O O Hf Hf O Hf Hf O O O Hf O Hf Hf O O Hf O O O Hf O Hf Hf Ti Ti Bi O O O Ti O O O Ti O O O O O Ti O O Ti O Bi O", "tags": "00001100011011111111101000011110101011010100110101001100111000000000110012211121221212212221111111212211222122122122121112221111221221122122211111111111111111111111111", "positions_angstrom": [[4.75, 7.036, 8.644], [2.42, 5.132, 5.898], [0.911, 1.338, 6.163], [9.968, 1.146, 5.394], [7.0, 1.139, 12.729], [7.121, 5.505, 9.241], [4.015, 5.354, 6.275], [6.361, 6.863, 8.854], [9.177, 10.267, 5.827], [10.296, 7.918, 9.982], [4.524, 1.144, 11.778], [8.077, 5.046, 7.996], [0.737, 4.145, 10.329], [3.62, 0.506, 10.614], [5.91, 4.474, 9.435], [0.305, 8.148, 11.546], [3.364, 4.387, 10.24], [10.032, 7.361, 12.662], [4.34, 0.792, 9.18], [1.896, 7.637, 11.647], [1.933, 4.698, 9.423], [4.184, 5.686, 7.884], [2.974, 8.229, 10.596], [8.884, 2.545, 8.108], [4.571, 6.675, 5.487], [6.017, 2.934, 6.25], [1.333, 4.062, 6.491], [6.057, 1.638, 11.542], [4.532, 7.228, 14.35], [6.846, 7.33, 12.883], [3.746, 9.481, 11.175], [9.097, 10.41, 7.467], [7.583, 3.807, 14.527], [2.568, 8.235, 5.506], [2.062, 0.974, 10.646], [8.727, 3.839, 7.135], [7.578, 0.695, 15.864], [6.694, 1.239, 10.034], [7.56, 3.459, 6.046], [6.842, 5.875, 12.175], [10.188, 4.301, 6.498], [5.696, 3.214, 11.523], [1.618, 2.688, 5.657], [0.97, 7.788, 8.859], [2.13, 8.818, 9.33], [0.539, 0.733, 11.17], [4.386, 8.223, 7.583], [0.204, 1.798, 12.389], [6.209, 0.022, 7.502], [9.941, 0.925, 9.951], [0.701, 8.116, 7.324], [10.209, 9.089, 5.306], [1.609, 6.274, 9.03], [4.923, 4.387, 10.722], [6.171, 10.5, 5.872], [0.667, 1.459, 7.762], [7.768, 5.722, 10.771], [3.564, 9.195, 18.639], [4.067, 7.184, 10.072], [5.818, 1.536, 5.411], [7.659, 10.104, 5.296], [1.819, 3.884, 8.013], [4.148, 8.184, 5.961], [5.887, 1.155, 8.612], [1.2, 8.951, 6.02], [4.926, 4.071, 5.858], [9.696, 1.158, 8.352], [5.078, 9.391, 5.371], [7.271, 4.401, 16.02], [5.991, 7.916, 14.141], [1.77, 10.483, 6.032], [5.759, 2.565, 7.821], [1.582, 7.727, 20.0], [4.289, 2.486, 23.279], [0.288, 9.49, 21.691], [4.166, 6.715, 18.37], [10.347, 0.457, 15.309], [5.382, 9.633, 19.64], [6.955, 7.736, 22.176], [9.032, 6.03, 15.041], [4.291, 5.984, 23.278], [3.146, 0.736, 23.701], [6.97, 0.412, 19.935], [5.588, 7.734, 23.649], [1.801, 3.819, 20.074], [0.291, 5.988, 21.691], [5.539, 9.488, 21.693], [6.337, 7.847, 20.029], [0.336, 4.236, 23.646], [8.065, 2.486, 21.888], [8.067, 5.986, 21.886], [5.343, 3.108, 16.365], [0.153, 4.76, 13.088], [9.402, 10.259, 18.144], [4.472, 4.386, 19.634], [5.639, 5.984, 19.572], [1.141, 0.779, 19.95], [9.156, 5.753, 17.818], [8.395, 4.236, 23.699], [0.026, 6.108, 19.462], [5.536, 2.487, 21.692], [3.147, 7.737, 23.7], [0.968, 8.797, 17.752], [9.493, 7.756, 19.716], [0.286, 2.485, 21.688], [9.54, 2.485, 23.276], [3.144, 4.237, 23.704], [5.822, 10.148, 17.709], [5.586, 4.235, 23.648], [9.543, 9.485, 23.279], [8.953, 2.959, 14.411], [9.54, 5.985, 23.276], [0.339, 0.737, 23.648], [8.021, 4.116, 18.413], [1.704, 4.236, 22.175], [2.817, 9.487, 21.889], [3.563, 2.777, 19.745], [5.539, 5.986, 21.691], [4.206, 0.892, 19.557], [4.064, 4.715, 16.188], [0.767, 3.19, 17.712], [8.397, 0.738, 23.703], [4.291, 9.486, 23.278], [6.954, 0.736, 22.177], [5.298, 5.606, 11.75], [0.103, 9.378, 19.521], [4.807, 6.555, 16.407], [8.849, 2.278, 18.61], [2.814, 2.487, 21.89], [2.818, 5.985, 21.889], [1.925, 4.304, 16.599], [5.587, 0.738, 23.65], [1.703, 0.735, 22.174], [3.88, 0.452, 17.416], [6.57, 7.346, 15.589], [8.066, 9.486, 21.895], [1.706, 7.736, 22.175], [6.506, 2.621, 17.855], [8.397, 7.733, 23.702], [0.338, 7.737, 23.647], [6.953, 4.236, 22.175], [7.014, 4.514, 20.022], [7.62, 0.75, 18.003], [0.194, 2.591, 19.479], [8.164, 6.629, 16.499], [2.515, 7.665, 18.262], [2.659, 8.858, 14.675], [7.472, 4.782, 13.206], [3.114, 7.674, 16.389], [5.902, 9.515, 14.164], [0.065, 6.243, 14.15], [0.356, 9.76, 11.801], [6.245, 2.836, 14.507], [3.548, 2.542, 17.619], [0.06, 2.008, 14.441], [8.864, 8.286, 16.503], [4.907, 1.226, 15.752], [1.388, 2.89, 15.144], [1.346, 5.636, 15.28], [1.542, 5.926, 18.051], [10.321, 9.35, 16.331], [9.625, 4.335, 19.813], [6.52, 5.942, 17.725], [6.419, 0.768, 14.567], [0.618, 8.268, 15.053], [9.7, 3.767, 11.623], [2.549, 10.326, 16.144]]}, "structure_after_r2SCAN": {"cell_angstrom": [10.5, 10.5, 29.0], "elements": "Si O Si O O Si Si O Si O O O O Si O Si O O O O Si O Si O O Si Si Si O O O O Si O O Si O O O Si O O O Si O Si O O O O O O O Si Si O O O O O O O Si Si Si O Si O O Si O O O Hf O O O Hf Hf O Hf O O O O O O O O O O Hf O O O Hf O O O Hf O O O O O Hf O O O Hf O Hf O Hf Hf O Hf O O O O O Hf Hf O Hf Hf O O O Hf O Hf Hf O O Hf O O O Hf O Hf Hf Ti Ti Bi O O O Ti O O O Ti O O O O O Ti O O Ti O Bi O", "tags": "00001100011011111111101000011110101011010100110101001100111000000000110012211121221212212221111111212211222122122122121112221111221221122122211111111111111111111111111", "positions_angstrom": [[4.75, 7.036, 8.644], [2.42, 5.132, 5.898], [0.911, 1.338, 6.163], [9.968, 1.146, 5.394], [7.129, 1.273, 12.651], [7.113, 5.502, 9.217], [4.015, 5.354, 6.275], [6.361, 6.863, 8.854], [9.177, 10.267, 5.827], [10.27, 7.994, 9.928], [4.64, 1.058, 11.797], [8.077, 5.046, 7.996], [0.702, 4.083, 10.28], [3.658, 0.495, 10.653], [5.902, 4.475, 9.415], [0.249, 8.214, 11.497], [3.34, 4.406, 10.228], [9.891, 7.454, 12.557], [4.369, 0.771, 9.212], [1.824, 7.632, 11.616], [1.902, 4.689, 9.424], [4.184, 5.686, 7.884], [2.945, 8.219, 10.602], [8.884, 2.545, 8.108], [4.571, 6.675, 5.487], [6.017, 2.934, 6.25], [1.333, 4.062, 6.491], [6.116, 1.674, 11.492], [4.438, 7.469, 14.096], [6.786, 7.497, 12.632], [3.696, 9.468, 11.214], [9.097, 10.41, 7.467], [7.631, 3.944, 14.432], [2.568, 8.235, 5.506], [2.118, 1.022, 10.675], [8.727, 3.839, 7.135], [7.572, 0.839, 15.7], [6.743, 1.275, 9.993], [7.56, 3.459, 6.046], [6.834, 5.983, 12.075], [10.188, 4.301, 6.498], [5.625, 3.211, 11.486], [1.618, 2.688, 5.657], [0.97, 7.788, 8.859], [2.141, 8.81, 9.315], [0.574, 0.784, 11.146], [4.386, 8.223, 7.583], [0.222, 1.872, 12.33], [6.209, 0.022, 7.502], [9.964, 0.93, 9.94], [0.701, 8.116, 7.324], [10.209, 9.089, 5.306], [1.567, 6.265, 9.042], [4.9, 4.405, 10.695], [6.171, 10.5, 5.872], [0.667, 1.459, 7.762], [7.786, 5.747, 10.713], [3.428, 9.4, 18.393], [4.055, 7.198, 10.066], [5.818, 1.536, 5.411], [7.659, 10.104, 5.296], [1.819, 3.884, 8.013], [4.148, 8.184, 5.961], [5.887, 1.155, 8.612], [1.2, 8.951, 6.02], [4.926, 4.071, 5.858], [9.696, 1.158, 8.352], [5.078, 9.391, 5.371], [7.339, 4.489, 15.943], [5.932, 8.078, 13.896], [1.77, 10.483, 6.032], [5.759, 2.565, 7.821], [1.492, 7.903, 19.748], [4.156, 2.654, 23.024], [0.156, 9.658, 21.435], [4.099, 6.951, 18.124], [10.326, 0.578, 15.145], [5.238, 9.763, 19.388], [6.822, 7.904, 21.921], [9.042, 6.086, 14.911], [4.159, 6.153, 23.023], [3.013, 0.905, 23.446], [6.834, 0.556, 19.712], [5.455, 7.903, 23.393], [1.709, 3.983, 19.81], [0.158, 6.156, 21.435], [5.406, 9.657, 21.437], [6.252, 8.018, 19.79], [0.203, 4.404, 23.39], [7.932, 2.654, 21.632], [7.934, 6.155, 21.63], [5.297, 3.285, 16.176], [0.186, 4.901, 12.923], [9.291, 10.381, 17.916], [4.372, 4.573, 19.303], [5.556, 6.163, 19.31], [1.033, 0.933, 19.709], [9.069, 5.908, 17.645], [8.262, 4.405, 23.443], [-0.057, 6.247, 19.226], [5.404, 2.656, 21.437], [3.014, 7.905, 23.445], [0.864, 8.96, 17.496], [9.418, 7.901, 19.482], [0.153, 2.653, 21.432], [9.408, 2.653, 23.02], [3.012, 4.405, 23.448], [5.714, 10.287, 17.471], [5.454, 4.404, 23.393], [9.411, 9.654, 23.024], [9.008, 3.122, 14.244], [9.407, 6.153, 23.02], [0.206, 0.906, 23.392], [7.951, 4.238, 18.203], [1.571, 4.405, 21.919], [2.684, 9.656, 21.633], [3.504, 2.952, 19.548], [5.407, 6.154, 21.436], [4.122, 1.074, 19.297], [4.057, 4.904, 15.944], [0.62, 3.371, 17.443], [8.265, 0.906, 23.448], [4.158, 9.655, 23.022], [6.821, 0.905, 21.922], [5.297, 5.632, 11.693], [0.011, 9.522, 19.284], [4.717, 6.754, 16.153], [8.766, 2.397, 18.397], [2.682, 2.656, 21.634], [2.685, 6.154, 21.633], [1.92, 4.403, 16.42], [5.454, 0.906, 23.394], [1.571, 0.904, 21.918], [3.791, 0.641, 17.177], [6.511, 7.377, 15.276], [7.933, 9.655, 21.639], [1.573, 7.905, 21.919], [6.402, 2.751, 17.681], [8.264, 7.902, 23.447], [0.205, 7.906, 23.391], [6.82, 4.405, 21.919], [6.904, 4.685, 19.772], [7.516, 0.889, 17.825], [0.109, 2.743, 19.23], [8.079, 6.729, 16.305], [2.415, 7.825, 18.007], [2.531, 9.033, 14.442], [7.471, 4.949, 13.145], [3.017, 7.862, 16.141], [5.914, 9.671, 13.992], [0.058, 6.367, 14.03], [0.403, 9.812, 11.781], [6.285, 2.996, 14.368], [3.44, 2.748, 17.38], [0.096, 2.124, 14.322], [8.709, 8.409, 16.287], [4.867, 1.418, 15.545], [1.467, 2.991, 14.955], [1.372, 5.758, 15.103], [1.493, 6.092, 17.831], [10.177, 9.466, 16.133], [9.538, 4.466, 19.594], [6.43, 6.148, 17.468], [6.407, 0.917, 14.425], [0.509, 8.383, 14.859], [9.653, 3.824, 11.596], [2.498, 10.526, 15.879]]}, "run_times": ["melt and quench of 2 cells with the learned potential PET-MAD, 64 runs (167 atoms): 2,158 to 6,281 s each on 4 vCPUs (AMD EPYC, Intel Xeon).", "r²SCAN relaxation, 128 runs (167 atoms): 103 to 1,185 s each on 16 vCPUs (AMD EPYC, Intel Xeon).", "HSE06 single point, 4 runs (167 atoms): 488 to 725 s each on 16 vCPUs (AMD EPYC, Intel Xeon)."]}